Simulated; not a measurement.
{"formula": "VCo2Pt2", "space_group": "Cmcm", "property": "electric field gradients and quadrupole couplings", "method": {"name": "r²SCAN", "program": "dft", "known_error": "These runs use the DFT code's usual PAW data, as the ground state did."}, "notes": ["The gradients are for atoms at rest. Vzz is the tensor's principal value of largest size. A coupling is the size of eQVzz/h, for the isotope's tabulated quadrupole moment Q (Stone, IAEA, INDC(NDS)-0833, 2021). A site's number counts its element's sites in the structure's order.", "Spin–orbit coupling is left out, which can move the gradients at and beside Pt. In our tests it moved some heavy elements' by next to nothing, and Bi's in Bi₂Se₃ by over half.", "The gradients are those of the magnetic state, whose order, uneven filling of the orbitals or slight distortion can give a site a gradient or an asymmetry that the structure's symmetry forbids. Where it makes a site's atoms differ, the largest is given. An NQR line leaves out the hyperfine field of that order, which would split it.", "The remaining notes are on the crystal's structure and ground state.", "r²SCAN puts the magnetic metals Cr, Fe and Co too low in energy beside many of their compounds, so one that has been made can seem unstable, most of all where that element is among its competing phases.", "r²SCAN can give a metal moments that are too large, or that the real one lacks, and can choose the wrong order."], "caution": "Some of these results are doubtful; see the notes after them.", "values": {"sites": {"V": {"Vzz_1e21_V_per_m2": 1.15, "asymmetry": 0.46, "isotope": "51V", "quadrupole_coupling_size_MHz": 1.45, "highest_NQR_line_MHz": 0.304}, "Co1": {"Vzz_1e21_V_per_m2": 3.93, "asymmetry": 0.77, "isotope": "59Co", "quadrupole_coupling_size_MHz": 39.9, "highest_NQR_line_MHz": 8.01}, "Co2": {"Vzz_1e21_V_per_m2": 4.97, "asymmetry": 0.03, "isotope": "59Co", "quadrupole_coupling_size_MHz": 50.5, "highest_NQR_line_MHz": 10.8}, "Pt1": {"Vzz_1e21_V_per_m2": 8.3, "asymmetry": 0.02, "Vzz_axis": "along b"}, "Pt2": {"Vzz_1e21_V_per_m2": -5.47, "asymmetry": 0.88, "Vzz_axis": "along a"}}}, "structure": {"cell": {"a": 3.784, "b": 18.505, "c": 3.768}, "sites": [["V", "4c", 0, 0.147, 0.25], ["Co", "4c", 0, 0.3543, 0.25], ["Co", "4c", 0, 0.553, 0.25], ["Pt", "4c", 0, 0.7491, 0.25], ["Pt", "4c", 0, 0.9475, 0.25]], "relaxed_in": "r²SCAN", "starting_structure": "a calculated one from the Alexandria database"}, "ground_state": {"method": "r²SCAN", "program": "dft", "energy_above_hull_meV_per_atom": 57, "magnetic_order": "ferrimagnetic"}, "notes_on_the_results": {"notes": ["By Löwdin's projections in the DFT code, Pt1's d orbitals hold 8.94 electrons, and dxy + dx²−y² − (dxz + dyz)/2 − dz² is −0.05, with z along the axis of Vzz; Pt2's d orbitals hold 9.01 electrons, and dxy + dx²−y² − (dxz + dyz)/2 − dz² is −0.06, with z along the axis of Vzz. These counts move charge from anions to cations, so they compare only between sites with like neighbours, and to about 0.03 electron. A positive imbalance makes Vzz more positive, but uneven p orbitals, which aren't counted, often outweigh it.", "The gradient at Pt1 and Pt2 is what is left of large parts that cancel.", "At V, Co1 and Co2, a coarser mesh of k-points may change the gradient by up to a quarter, or by 0.04 × 10²¹ V/m² where it is small.", "We haven't compared a gradient at Pt1 and Pt2 with measurement, so the known error doesn't cover it.", "Where the asymmetry is near 1, Vzz's sign and axis say little."]}, "run_times": {"this_property": ["r²SCAN single point with electric field gradients (10 atoms, 3,000 k-points, spin-polarised): 3.5 min on 16 vCPUs (Intel Xeon).", "r²SCAN single point with electric field gradients on a coarser k-mesh as a check (10 atoms, 1,512 k-points, spin-polarised): 93 s on 16 vCPUs (Intel Xeon).", "r²SCAN single point (10 atoms, 720 k-points, spin-polarised): 1.7 min on 16 vCPUs (Intel Xeon).", "Together these used 1.8 vCPU-hours."]}}